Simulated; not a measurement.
{"formula": "Al3O3N", "space_group": "R-3m", "property": "quasiparticle band gap", "method": {"name": "G₀W₀ from r²SCAN, without phonons or spin–orbit coupling", "program": "dft", "known_error": "In our tests on 11 crystals to which it gave over 7 eV, G₀W₀ from r²SCAN missed the measured band gap by 0.45 eV on average and by up to 0.9, and was too wide in all five oxides and too narrow in three of four fluorides."}, "notes": ["Excitons absorb light below this gap: by some tens of meV in a covalent semiconductor, by up to several tenths of an eV in an oxide, and by 1 to 4 eV where molecular ions or separate groups, such as NO₂⁻ or VO₄³⁻, hold them.", "The DFT code gives the quasiparticle levels, and our own scripts extrapolate them in plane waves and k-points and interpolate them onto a denser mesh of k-points."], "values": {"band_gap_eV": 7.13, "gap_type": "direct", "valence_top_at": "Γ", "conduction_bottom_at": "Γ", "least_direct_gap_eV": 7.13, "numerical_error_eV": 0.07, "quasiparticle_weight_at_valence_top": 0.81, "quasiparticle_weight_at_conduction_bottom": 0.86, "gap_between_the_same_states_in_r²SCAN_eV": 4.99, "gap_between_the_same_states_with_bare_exchange_eV": 13.9}, "structure": {"cell": {"a": 5.617, "c": 13.954}, "sites": [["Al", "3a", 0, 0, 0], ["Al", "6c", 0, 0, 0.3675], ["Al", "9d", 0.5, 0, 0.5], ["O", "18h", 0.1579, 0.8421, 0.0826], ["N", "6c", 0, 0, 0.2376]], "relaxed_in": "r²SCAN", "starting_structure": "a calculated one from the Materials Project"}, "ground_state": {"method": "r²SCAN", "program": "dft", "energy_above_hull_meV_per_atom": 57, "band_gap_eV": 4.99, "magnetic_order": "none"}, "notes_on_the_results": {"notes": ["On 64 k-points, with the screening and the empty bands cut off at 100 eV, G₀W₀'s gap is an unconverged 6.74 eV. Extrapolating the mesh, from 16 and 64 points, changes that by −0.01 eV. Extrapolating the basis, by runs with harder PAW files and cutoffs of up to 260 eV on a coarser mesh, and by a remainder that is fitted to higher cutoffs in small cells, changes it by +0.40 eV. The numerical error is about ±0.07 eV, mostly from the basis."]}, "run_times": {"this_property": ["G₀W₀@r²SCAN quasiparticle energies with their ground state, 6 runs (14 atoms): from 5 s (16 k-points, 321 bands, 100 eV screening cutoff) to 18 s (4 k-points, 1,266 bands, 260 eV screening cutoff) on 4 vCPUs (AMD EPYC), summing to 62 s.", "r²SCAN single point with band energies (14 atoms, 4×4×4 k-mesh, bands at 7 k-points): 4 s on 4 vCPUs (AMD EPYC).", "Together these used 4.4 vCPU-minutes."]}}